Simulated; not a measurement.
{"formula": "V2RuRh9", "space_group": "P4/mmm", "property": "electric field gradients and quadrupole couplings", "method": {"name": "r²SCAN", "program": "dft", "known_error": "In our tests on 74 crystals, none a known magnet or with a U, 83 quadrupole couplings lay typically 10% from the measured ones, but small ones can be far off, and in four salts with nearly degenerate d orbitals Fe's Mössbauer splittings were mostly 1.6 to 3 times too large."}, "notes": ["The gradients are for atoms at rest. Vzz is the tensor's principal value of largest size. A coupling is the size of eQVzz/h, for the isotope's tabulated quadrupole moment Q (Stone, IAEA, INDC(NDS)-0833, 2021). A site's number counts its element's sites in the structure's order.", "The gradients are those of the magnetic state, whose order, uneven filling of the orbitals or slight distortion can give a site a gradient or an asymmetry that the structure's symmetry forbids. Where it makes a site's atoms differ, the largest is given. An NQR line leaves out the hyperfine field of that order, which would split it.", "The remaining notes are on the crystal's structure and ground state.", "r²SCAN can give a metal moments that are too large, or that the real one lacks, and can choose the wrong order."], "caution": "Some of these results are doubtful; see the notes after them.", "structure": {"cell": {"a": 3.781, "c": 11.361}, "sites": [["V", "2g", 0, 0, 0.3351], ["Ru", "1a", 0, 0, 0], ["Rh", "1c", 0.5, 0.5, 0], ["Rh", "2e", 0, 0.5, 0.5], ["Rh", "2h", 0.5, 0.5, 0.3339], ["Rh", "4i", 0, 0.5, 0.1692]], "relaxed_in": "r²SCAN", "starting_structure": "a calculated one from the Alexandria database"}, "values": {"sites": {"V": {"Vzz_1e21_V_per_m2": -0.46, "asymmetry": 0.0, "Vzz_axis": "along c", "isotope": "51V", "quadrupole_coupling_size_MHz": 0.574, "highest_NQR_line_MHz": 0.123}, "Ru": {"Vzz_1e21_V_per_m2": -0.98, "asymmetry": 0.0, "isotope": "101Ru", "quadrupole_coupling_size_MHz": 10.9, "highest_NQR_line_MHz": 3.27}, "Rh1": {"Vzz_1e21_V_per_m2": null}, "Rh2": {"Vzz_1e21_V_per_m2": -2.79, "asymmetry": 0.34}, "Rh3": {"Vzz_1e21_V_per_m2": -2.82, "asymmetry": 0.0}, "Rh4": {"Vzz_1e21_V_per_m2": -1.18, "asymmetry": 0.09}}}, "ground_state": {"method": "r²SCAN", "program": "dft", "energy_above_hull_meV_per_atom": 39, "magnetic_order": "antiferromagnetic"}, "notes_on_the_results": {"notes": ["In 10²¹ V/m², Vzz comes out as +0.08 (asymmetry 0.00) at Rh1. That isn't given as a value, since it changes much with the k-points.", "By Löwdin's projections, V's d orbitals hold 3.77 electrons, and dxy + dx²−y² − (dxz + dyz)/2 − dz² is −0.03, with z along the axis of Vzz. These counts move charge from anions to cations, so they compare only between sites with like neighbours, and to about 0.03 electron. A positive imbalance makes Vzz more positive, but uneven p orbitals, which aren't counted, often outweigh it.", "At Ru, Rh2, Rh3 and Rh4, a coarser mesh of k-points may change the gradient by up to a quarter, or by 0.04 × 10²¹ V/m² where it is small.", "The remaining notes are on the crystal's structure and ground state.", "The ground state leaves out spin–orbit coupling, which is strong on Ru, and can change or remove the moments, and with them the order and any gap."]}, "run_times": {"this_property": ["r²SCAN single point with electric field gradients, 2 runs (24 atoms, spin-polarised): 60 s (243 k-points) and 1.8 min (576 k-points) on 16 vCPUs (Intel Xeon).", "r²SCAN single point (24 atoms, 243 k-points, spin-polarised): 1.7 min on 16 vCPUs (Intel Xeon).", "Together these used 72 vCPU-minutes."]}}